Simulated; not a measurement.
{"formula": "Gd3Si2O6Cl5", "space_group": "C2/m", "property": "Mössbauer parameters", "of": {"nucleus": "155Gd"}, "method": {"name": "r²SCAN", "program": "dft", "known_error": "In our tests its isomer shifts missed 17 measured ones by 0.02 mm/s on average, of a range of 0.7."}, "notes": ["The parameters are for atoms at rest. Velocities are for the γ ray of 86.5 keV. The coupling is eQVzz, for the ground level's tabulated quadrupole moment Q of +1270 mb (Stone, IAEA, INDC(NDS)-0833, 2021). A site's number counts its element's sites in the structure's order.", "The isomer shift is against a source in SmPd₃, from the density at the nucleus by a straight line that is fitted to the measured shifts of 17 sites. Thirteen of those sites are in closely related silicides, and none is in an oxide. In our tests on three metals, Vzz was 0.4 to 1.6 times the measured one.", "Spin–orbit coupling is left out, which can move the gradients at and beside Gd. In our tests it moved some heavy elements' by next to nothing, and Bi's in Bi₂Se₃ by over half.", "The gradients are those of the magnetic state, whose order, uneven filling of the orbitals or slight distortion can give a site a gradient or an asymmetry that the structure's symmetry forbids.", "The remaining notes are on the crystal's structure and ground state.", "The gap in r²SCAN is typically 20 to 30% too narrow, by our tests.", "r²SCAN can choose the wrong magnetic order, or give one to a crystal that really has none."], "caution": "The crystal's structure or ground state is in some doubt; see the notes after the results.", "values": {"sites": {"Gd1": {"isomer_shift_mm_per_s": 0.6, "quadrupole_coupling_mm_per_s": -11.74, "Vzz_1e21_V_per_m2": -26.7, "asymmetry": 0.17, "Vzz_axis": "at 33° to its shortest bond (to O)"}, "Gd2": {"isomer_shift_mm_per_s": 0.55, "quadrupole_coupling_mm_per_s": -4.98, "Vzz_1e21_V_per_m2": -11.3, "asymmetry": 0.28, "Vzz_axis": "at 35° to its shortest bond (to O)"}}, "mean_isomer_shift_mm_per_s": 0.56}, "structure": {"cell": {"a": 10.616, "b": 10.496, "c": 11.79, "beta": 103.16}, "sites": [["Gd", "4e", 0.25, 0.25, 0], ["Gd", "8j", 0.1667, 0.2484, 0.669], ["Si", "8j", 0.0361, 0.1447, 0.1429], ["O", "4g", 0, 0.1434, 0], ["O", "4i", 0.0473, 0, 0.1905], ["O", "8j", 0.0865, 0.2173, 0.8281], ["O", "8j", 0.1738, 0.2163, 0.1719], ["Cl", "4i", 0.2268, 0, 0.6678], ["Cl", "4i", 0.3142, 0, 0.0034], ["Cl", "4i", 0.3799, 0, 0.3576], ["Cl", "8j", 0.1058, 0.2159, 0.4202]], "relaxed_in": "r²SCAN", "starting_structure": "a calculated one from the Materials Project"}, "ground_state": {"method": "r²SCAN", "program": "dft", "energy_above_hull_meV_per_atom": 2, "magnetic_order": "antiferromagnetic", "kind_of_order_is_decided_in_this_method": false}, "notes_on_the_results": {"notes": ["No hyperfine field is given, since in our tests at Eu and Gd its contact part was 3 to 8 times the whole measured field.", "The remaining notes are on the crystal's structure and ground state.", "The magnetic order is undecided, since the lowest states are too close to rank with confidence."]}, "run_times": {"this_property": ["r²SCAN single point with electric field gradients (32 atoms, 72 k-points, spin-polarised): 1.9 min on 16 vCPUs (AMD EPYC)."]}}